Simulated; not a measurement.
{"formula": "ScTaO4", "space_group": "P2_1/c", "property": "Seebeck coefficient against doping and temperature", "of": {"carriers": "electrons"}, "method": {"name": "Boltzmann equation at a constant relaxation time, on HSE06's bands with spin–orbit coupling, as our own script fitted them to its levels and r²SCAN's", "program": "The DFT code and BoltzTraP2 26.3.1", "known_error": "In our only tests with gaps over 1 eV in r²SCAN, on three oxides and TiCoSb, whose gaps reach 2.2 eV, it fell short of all 14 measured coefficients, typically by a third."}, "notes": ["BoltzTraP2 interpolated the bands from 387 k-points that symmetry leaves distinct, and misses further points near the edges by about 1 meV.", "Each mass is that of one parabolic band with as many electrons and the same conductivity or Seebeck coefficient.", "While one sign of carrier conducts, the coefficient depends on how the relaxation time changes with energy, and not on its length. The second set of values has scattering in proportion to the density of states, which in doped crystals missed measurements by more, nearly always falling short, and sometimes had the wrong sign.", "The highest power factor is sought among the dopings of 10¹⁷ to 10²¹ per cm³ that give the coefficient the carriers' own sign, and leave the Fermi level within 0.5 eV of the gap.", "Doping only moves the Fermi level in the static crystal's bands, which is crude at 10²¹ per cm³. Phonon drag and polarons are left out, and whether the crystal can be so doped or so heated isn't calculated.", "The remaining notes are on the crystal's structure and ground state.", "In a wide-gap oxide of Ti, V, Nb, Ta, Mo or W, the gap in r²SCAN is typically 0 to 15% below the measured edge of absorption, by our tests."], "caution": "Some of these results are doubtful; see the notes after them.", "values": {"net_doping_per_cm3": [1e+18, 1e+19, 1e+20, 1e+21], "seebeck_coefficient_microvolt_per_K": {"300 K": [-513, -318, -148, -32], "600 K": [-613, -415, -225, -62], "900 K": [-661, -463, -268, -90]}, "seebeck_coefficient_with_scattering_by_density_of_states_microvolt_per_K": {"300 K": [-442, -249, -92, -27], "600 K": [-553, -357, -177, -50], "900 K": [-615, -418, -229, -67]}, "seebeck_coefficient_by_axis_microvolt_per_K": {"best conducting": {"300 K": [-516, -321, -151, -32], "600 K": [-616, -418, -227, -62], "900 K": [-662, -464, -269, -88]}, "second": {"300 K": [-513, -318, -148, -33], "600 K": [-614, -416, -226, -64], "900 K": [-662, -464, -269, -92]}, "third": {"300 K": [-466, -270, -86, 13], "600 K": [-534, -336, -140, -17], "900 K": [-584, -387, -194, -158]}}, "conductivity_over_relaxation_time_1e18_per_ohm_m_s": {"300 K": [0.04, 0.39, 3.8, 32], "600 K": [0.037, 0.37, 3.6, 32], "900 K": [0.035, 0.35, 3.4, 31]}, "conductivity_over_relaxation_time_by_axis_1e18_per_ohm_m_s": {"best conducting": {"300 K": [0.079, 0.78, 7.7, 67], "600 K": [0.075, 0.75, 7.4, 66], "900 K": [0.072, 0.72, 7.1, 63]}, "second": {"300 K": [0.035, 0.35, 3.4, 29], "600 K": [0.033, 0.33, 3.2, 29], "900 K": [0.031, 0.31, 3.1, 28]}, "third": {"300 K": [0.005, 0.048, 0.34, 0.43], "600 K": [0.0028, 0.027, 0.22, 0.46], "900 K": [0.0018, 0.018, 0.15, 0.6]}}, "fermi_level_above_the_conduction_band_bottom_eV": {"300 K": [-0.09, -0.02, 0.06, 0.27], "600 K": [-0.23, -0.11, 0.02, 0.27], "900 K": [-0.4, -0.22, -0.03, 0.26]}, "conductivity_mass_in_electron_masses": {"300 K": [0.71, 0.72, 0.74, 0.87], "600 K": [0.77, 0.77, 0.78, 0.89], "900 K": [0.81, 0.81, 0.82, 0.92]}, "seebeck_mass_in_electron_masses": {"300 K": [1.2, 1.2, 1.3, 1.1], "600 K": [1.3, 1.3, 1.3, 1.1], "900 K": [1.2, 1.2, 1.2, 1.1]}, "highest_power_factor_over_relaxation_time_1e10_W_per_m_K2_s": {"300 K": 8.8, "600 K": 21, "900 K": 32}, "doping_at_that_power_factor_per_cm3": {"300 K": 2e+20, "600 K": 3e+20, "900 K": 4e+20}, "seebeck_coefficient_at_that_power_factor_microvolt_per_K": {"300 K": -115, "600 K": -152, "900 K": -162}, "gap_of_these_bands_eV": 4.2}, "structure": {"cell": {"a": 5.706, "b": 4.775, "c": 5.677, "beta": 112.93}, "sites": [["Sc", "2a", 0, 0, 0], ["Ta", "2d", 0.5, 0, 0.5], ["O", "4e", 0.1681, 0.1828, 0.3642], ["O", "4e", 0.3626, 0.707, 0.6682]], "relaxed_in": "r²SCAN", "starting_structure": "a calculated one from the Alexandria database"}, "ground_state": {"method": "r²SCAN", "program": "dft", "energy_above_hull_meV_per_atom": 27, "magnetic_order": "none"}, "notes_on_the_results": {"notes": ["The bands are r²SCAN's, corrected by a fit to HSE06's own levels at 48 k-points. Near the edges the fit misses a point that is left out of it by about 2 meV, on average.", "The bands have a gap of 4.20 eV, against a gap of 3.14 eV in r²SCAN with spin–orbit coupling.", "Within 0.3 eV of their bottom, the conduction bands have minima at Γ (one valley).", "The values without an axis are for grains of all orientations side by side. In so low a symmetry the axes are the conductivity's principal ones, which are found anew at each doping and temperature. It can conduct under 5% as well along the third as it does at best, so the coefficient there is of little use.", "The remaining notes are on the crystal's structure and ground state.", "The crystal lies 27 meV per atom above another structure of this formula, one from the Materials Project in space group P2/c."]}, "run_times": {"this_property": ["r²SCAN+SOC single point with band energies, 6 runs (12 atoms, 64 k-points): from 8 s (bands at 12 k-points) to 21 s (bands at 126 k-points) on 16 vCPUs (AMD EPYC), summing to 92 s.", "Gaussian-process model of a hybrid's correction to the bands, 3 runs: 2 to 3 s each on 4 vCPUs (AMD EPYC), summing to 7 s.", "HSE06+SOC single point with band energies, 2 runs (12 atoms, 30 k-points, light settings): 46 s (bands at 20 k-points) and 58 s (bands at 16 k-points) on 16 vCPUs (AMD EPYC).", "BoltzTraP2, band interpolation and Boltzmann transport (12 atoms, 10 bands, 387 irreducible k-points): 7 s on 4 vCPUs (AMD EPYC).", "BoltzTraP2, band interpolation and search for valleys (12 atoms, 10 bands, 387 irreducible k-points): 4 s on 4 vCPUs (AMD EPYC).", "Together these used 53 vCPU-minutes."]}}